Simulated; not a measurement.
{"formula": "BaClF", "space_group": "P4/nmm", "property": "electronic permittivity and Born charges", "method": {"name": "HSE06 perturbation theory, with the ions held, on the structure from r²SCAN", "program": "dft", "known_error": "In our tests of HSE06 on 19 crystals without moments, the electronic permittivity was typically 2% from the measured one, and at worst 35% too low."}, "notes": ["The indices and the reflectance, at normal incidence, hold well below the gap and above the vibrations, and the polarisability is by Clausius and Mossotti's relation. A single permittivity is a mean over directions, and the single index and the reflectance follow from the mean electronic permittivity. The principal indices are listed lowest first, and the birefringence is their spread.", "Tensors have x along a and y in the plane of a and b, and a Born tensor is that of the atom at its site's listed position, with a row for each direction of the field.", "The structure's stability wasn't tested in HSE06.", "The remaining notes are on the crystal's structure and ground state.", "The gap of a halide in r²SCAN is typically 25 to 35% too narrow, by our tests."], "structure": {"origin_choice": 2, "cell": {"a": 4.405, "c": 7.24}, "sites": [["Ba", "2c", 0.25, 0.25, 0.2039], ["Cl", "2c", 0.25, 0.25, 0.6495], ["F", "2a", 0.75, 0.25, 0]], "relaxed_in": "r²SCAN", "starting_structure": "a measured one from the Crystallography Open Database"}, "values": {"electronic_permittivity": 2.76, "refractive_index": 1.66, "principal_refractive_indices": [1.651, 1.664, 1.664], "birefringence": 0.013, "reflectance_below_the_gap": 0.062, "electronic_polarisability_Å3_per_formula_unit": 6.19, "electronic_permittivity_tensor": [[2.77, 0, 0], [0, 2.77, 0], [0, 0, 2.73]], "born_charges_e": [{"site": "Ba", "mean": 2.67, "tensor": [[2.68, 0, 0], [0, 2.68, 0], [0, 0, 2.65]]}, {"site": "Cl", "mean": -1.25, "tensor": [[-1.3, 0, 0], [0, -1.3, 0], [0, 0, -1.16]]}, {"site": "F", "mean": -1.42, "tensor": [[-1.38, 0, 0], [0, -1.38, 0], [0, 0, -1.49]]}]}, "measured": ["The measured refractive index is 1.648, for light polarised along c, on a powder (Swanson et al., NBS Monograph 25, Section 10, 1972).", "The measured refractive index is 1.66, for light polarised in the basal plane, on a powder (Swanson et al., NBS Monograph 25, Section 10, 1972).", "An index that is measured with visible or near-infrared light lies above its long-wavelength limit, and the more so the nearer the light is to the gap.", "Measured: refractive index 1.64 (tetragonal, single value).", "Measured: refractive index 1.64 (tetragonal, at 589 nm)."], "ground_state": {"method": "r²SCAN", "program": "dft", "energy_above_hull_meV_per_atom": 0, "magnetic_order": "none"}, "run_times": {"this_property": ["HSE06 single point (6 atoms, 16 k-points): 9 s on 16 vCPUs (Intel Xeon).", "HSE06 DFPT permittivity and Born charges with their ground state (6 atoms, 16 k-points, 16-point k-mesh for the field's response in a reduced basis, 192-point k-mesh for the sum of the electric susceptibility, 3×3×3 k-mesh for the exact exchange in that response): 11 min on 16 vCPUs (Intel Xeon).", "Together these used 2.9 vCPU-hours."]}}